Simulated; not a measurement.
{"formula": "Sr2MgRh4Sn3", "space_group": "P-4m2", "property": "Bader charges", "method": {"name": "r²SCAN, with Bader's analysis of the density", "program": "our DFT code", "known_error": "In our tests on over 100 crystals, our DFT code's and VASP's mean charges of an element differed by 0.01 e in the median, and by about 0.3 e at most, in perchlorates, where our DFT code's match a calculation with all the electrons."}, "notes": ["Sites are numbered by element in the order of the structure's list, and are given only where an element's atoms differ by 0.05 e or more.", "A Bader charge is not an oxidation state: in a salt it's usually smaller, and in an alloy it also counts how the atoms share the space.", "Our own script averages the atoms' charges, and gives any maximum of the density on a bond between two like atoms of a non-metal or metalloid to those atoms.", "Electrons between the atoms, as in an electride, count as an atom's unless the density has a maximum there.", "The values leave out spin–orbit coupling."], "structure": {"cell": {"a": 4.456, "c": 10.977}, "sites": [["Sr", "2g", 0, 0.5, 0.2539], ["Mg", "1a", 0, 0, 0], ["Rh", "1c", 0.5, 0.5, 0.5], ["Rh", "1d", 0, 0, 0.5], ["Rh", "2g", 0, 0.5, 0.8672], ["Sn", "1b", 0.5, 0.5, 0], ["Sn", "2g", 0, 0.5, 0.6259]], "relaxed_in": "r²SCAN", "starting_structure": "a calculated one from the Alexandria database"}, "values": {"mean_charges_e": {"Sr": 1.4, "Mg": 1.5, "Rh": -1.16, "Sn": 0.12}, "charges_of_unlike_sites_e": {"Rh1": -0.77, "Rh2": -0.78, "Rh3": -1.55, "Sn1": -0.04, "Sn2": 0.19}, "mean_basin_volumes_Å3": {"Sr": 18.9, "Mg": 6.8, "Rh": 26.0, "Sn": 23.2}}, "ground_state": {"method": "r²SCAN", "program": "our DFT code", "energy_above_hull_meV_per_atom": 34, "magnetic_order": "none"}, "run_times": {"this_property": ["Our DFT code, r²SCAN single point with Bader charges (10 atoms, 384 k-points): 41 s on 4 vCPUs (AMD EPYC)."]}}